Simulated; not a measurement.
{"formula": "YAl3N4", "space_group": "Cm", "property": "a dopant's or impurity's charge states, levels and formation energy", "of": {"defect": "Zn on Y's site"}, "series": ["Guests on Y's site in YAl3N4 (Cm)", "Zn on Y's site in different crystals"], "results": {"r²SCAN": {"method": {"name": "r²SCAN supercell at one k-point, searched from several starting structures in PBEsol, corrected for its size, and set against HSE06's band edges, with the energies of the states that are stable or nearly so from a larger supercell of 144 atoms", "program": "VASP 6.6.1 for the supercells and the alignment of the band edges, and our DFT code for the host's permittivities, gap in HSE06 and competing phases, with our own scripts for the search, the relaxations and the size correction", "known_error": "As it's run here, 23 levels of single acceptors were 0.20 eV from measured ones on average, or 48% of their mean depth, and mostly too deep. It gave no value for 1 more, which may be the harder ones. The tests of the method as it's run here weren't blind: the calculation, and our rules for which values count, were refined after results on those cases had been seen, though nothing was fitted to them. With earlier builds and no larger supercell, a blind test missed our pass mark on 15 acceptors, whose depths were 0.20 eV from measured ones on average (75% of the mean depth), and mostly too large. Formation energies were checked only for 8 interstitial 3d metals in Si, and were 0.43 eV (16%) from measured ones on average, and mostly too low.", "formation_energies": "They are VASP's, all lowered by 0.02 eV, which is our DFT code's difference from it on single points at a charge of −1, each with its own elements. That is because VASP's PAW files here are lighter."}, "values": {"host_band_gap_in_HSE06_eV": 3.71, "stable_charges": [1, 0, -1], "further_charges_may_be_stable": true, "transition_levels": [{"charges": "+1/0", "above_valence_band_eV": 0.76, "below_conduction_band_eV": 2.95}, {"charges": "0/-1", "below_conduction_band_eV": 2.32}], "formation_energy_with_fermi_level_at_valence_band_top_eV": {"+1": -0.9, "0": -0.14, "-1": 1.25}, "formation_energy_with_fermi_level_in_mid_gap_eV": -0.61, "growth_for_these_energies": {"favours_the_defect": "most", "chemical_potentials_from_elements_at_0_K_eV": {"Zn": 0.0, "Y": -2.89}, "in_equilibrium_with": ["the phases into which the crystal would decompose, in its place", "N₂ gas at 1000 K and 1 bar", "elemental Zn", "solid YN from the Materials Project"]}, "unpaired_electrons": {"+1": 0, "0": 1, "-1": 0}}, "bader_charges": {"method": "Bader's partition of r²SCAN's density in our DFT code, on VASP's structures and spins, in units of e. They are usually much smaller than formal charges.", "by_the_cell's_charge": {"+2": {"guest": 0.97, "atom_that_it_replaces": 1.93, "nearest_neighbours": [{"element": "N", "count": 4, "mean_charge": -1.72, "in_the_perfect_crystal": -2.27}]}, "+1": {"guest": 0.98, "atom_that_it_replaces": 1.93, "nearest_neighbours": [{"element": "N", "count": 4, "mean_charge": -1.88, "in_the_perfect_crystal": -2.27}]}, "0": {"guest": 1.07, "atom_that_it_replaces": 1.93, "nearest_neighbours": [{"element": "N", "count": 4, "mean_charge": -2.1, "in_the_perfect_crystal": -2.27}]}, "−1": {"guest": 1.06, "atom_that_it_replaces": 1.93, "nearest_neighbours": [{"element": "N", "count": 4, "mean_charge": -2.24, "in_the_perfect_crystal": -2.27}]}}}, "second_code": {"method": "Our DFT code repeated the stable states in r²SCAN as single points on VASP's structures and spins, with its own PAW files and its own energies of the elements. It then searched each for a lower electronic state, with the spin free and the atoms held. The structures, the band edges, any change in a larger supercell and any hydrogen-like estimate are taken from the first calculation, so those aren't checked.", "levels_above_valence_band": {"(+1/0)": {"VASP_eV": 0.76, "dft_eV": 0.79, "difference_as_percent_of_the_gap": 0.8}, "(0/−1)": {"difference_as_percent_of_the_gap": 0.0}}, "formation_energy_from_the_elements_in_mid_gap": {"VASP_eV": 2.3, "dft_eV": 2.28, "difference_as_percent": -0.7}, "search_by_charge": {"+2": "It found no state more than 0.05 eV lower.", "+1": "It found no state more than 0.05 eV lower.", "0": "It found no state more than 0.05 eV lower.", "−1": "It found no state more than 0.05 eV lower."}}, "g0w0": {"method": "Our DFT code ran G₀W₀ from r²SCAN, without spin–orbit coupling, on the host's own cell, with a k-mesh of 4×3×4, and on the defect's closed shells, with the supercell's 72 sites and one k-point. A closed shell's quasiparticle gives the level with the atoms held, and our own code corrects that for the cell's size, taking its charge as a point. VASP's energy of the relaxation that follows is added where an electron leaves, and subtracted where one arrives. A level that takes several electrons at once is the mean of its steps. These levels weren't converged in the cell's size or checked against measurements, and a d or f level can depend strongly on the functional from which G₀W₀ starts.", "host's_gap_eV": 4.09, "levels": {"(+1/0)": {"r²SCAN's_level_as_percent_of_HSE06's_gap": 21, "G₀W₀'s_level_above_its_valence_band_eV": 0.96, "as_percent_of_its_gap": 23, "steps": [{"from_charge": 1, "to_charge": 0, "G₀W₀'s_level_with_the_atoms_held_eV": 4.29, "r²SCAN's_relaxation_energy_eV": 3.5, "change_in_a_larger_supercell_eV": 0.18}]}, "(0/−1)": {"r²SCAN's_level_as_percent_of_HSE06's_gap": 37, "G₀W₀'s_level_above_its_valence_band_eV": 1.23, "as_percent_of_its_gap": 30, "steps": [{"from_charge": -1, "to_charge": 0, "G₀W₀'s_level_with_the_atoms_held_eV": 0.71, "r²SCAN's_relaxation_energy_eV": 0.48, "change_in_a_larger_supercell_eV": 0.04}]}}}}, "HSE06": {"method": {"name": "HSE06 supercell at one k-point, with the atoms relaxed from where r²SCAN left them after a search in PBEsol, and corrected for its size, with r²SCAN's changes of energy in a larger supercell of 144 atoms", "program": "Our DFT code, after the semilocal runs in VASP 6.6.1, with our own scripts for the search, the relaxations and the size correction", "known_error": "As it's run here, 22 levels of single acceptors were 0.12 eV from measured ones on average, or 29% of their mean depth. It gave no value for 2 more, which may be the harder ones. The tests of the method as it's run here weren't blind: the calculation, and our rules for which values count, were refined after results on those cases had been seen, though nothing was fitted to them."}, "values": {"host_band_gap_eV": 3.73, "stable_charges": [1, 0, -1], "further_charges_may_be_stable": true, "transition_levels": [{"charges": "+1/0", "above_valence_band_eV": 0.91, "below_conduction_band_eV": 2.82}, {"charges": "0/-1", "above_valence_band_eV": 1.15, "below_conduction_band_eV": 2.58}], "capture_of_a_carrier": {"charge_before": 0, "captures": "electron", "zero_phonon_line_eV": 2.58, "mean_phonon_energy_meV": 68, "huang_rhys_factor": 11.3, "classical_barrier_to_nonradiative_capture_eV": 1.07, "emission_peak_if_radiative_eV": 1.82, "emission_width_at_300_K_eV": 0.58}}}, "DD-RSH-CAM": {"method": {"name": "DD-RSH-CAM supercell at one k-point, with the atoms relaxed from where r²SCAN left them after a search in PBEsol, and corrected for its size, with r²SCAN's changes of energy in a larger supercell of 144 atoms", "program": "Our DFT code, after the semilocal runs in VASP 6.6.1, with our own scripts for the search, the relaxations and the size correction", "known_error": "As it's run here, 20 levels of single acceptors were 0.53 eV from measured ones on average, or 122% of their mean depth, and mostly too deep. We count that as a miss. It gave no value for 4 more, which may be the harder ones. The tests of the method as it's run here weren't blind: the calculation, and our rules for which values count, were refined after results on those cases had been seen, though nothing was fitted to them."}, "values": {"host_band_gap_eV": 4.26, "stable_charges": [1, 0, -1], "further_charges_may_be_stable": true, "transition_levels": [{"charges": "+1/0", "above_valence_band_eV": 1.2, "below_conduction_band_eV": 3.06}, {"charges": "0/-1", "above_valence_band_eV": 1.58, "below_conduction_band_eV": 2.67}], "capture_of_a_carrier": {"charge_before": 0, "captures": "electron", "zero_phonon_line_eV": 2.67, "relaxation_energy_eV": 0.8, "mean_phonon_energy_meV": 67, "huang_rhys_factor": 12.1, "classical_barrier_to_nonradiative_capture_eV": 1.09, "emission_peak_if_radiative_eV": 1.87, "emission_width_at_300_K_eV": 0.59}}}}, "formation_energy_from_the_elements_in_mid_gap": {"about": "The guest comes from its element at 0 K, and any atom that it replaces returns to its own, so no compound limits their chemical potentials. The Fermi level is in the middle of HSE06's gap, and each method has its own lowest charge there. The elements have r²SCAN's structures and magnetic orders in each method, but for weak moments and moves worth under 0.05 eV, and any change that r²SCAN found in a larger supercell is added in each. Unless it's noted otherwise, the r²SCAN and rev-vdW-DF2 values are VASP's, shifted by our DFT code's difference from it on single points in r²SCAN. The HSE06 value comes from the same code and supercells as its levels, with no dispersion forces. The rev-vdW-DF2 value comes from single points in VASP on r²SCAN's structures and spins, at each charge within 0.5 eV of the lowest in r²SCAN. HSE06's and rev-vdW-DF2's formation energies haven't been checked against measurements. HSE06's value rests on elemental Y, and a hybrid is poorly suited to a metal with partly filled d bands.", "r²SCAN": {"program": "VASP, shifted towards our DFT code", "charge": -1, "energy_eV": 2.28}, "HSE06": {"program": "our DFT code", "charge": -1, "energy_eV": 2.29, "by_charge_with_fermi_level_at_valence_band_top_eV": {"+1": 2.1, "0": 3.01, "−1": 4.16}}, "rev-vdW-DF2": {"program": "VASP, shifted towards our DFT code", "charge": -1, "energy_eV": 2.15}, "agreement": {"on_the_sign": "they agree", "spread_eV": 0.14, "spread_as_percent_of_the_mean_size": 6}}, "explaining_quantities": {"about": "These are for the first supercell, and the charges that came out stable, except those whose energy is only an estimate. Each functional relaxes from the last one's structure, and stops once it's predicted to gain under 8 meV more (16 in r²SCAN, after its first step), so distances may be a few hundredths of an Å off its own minimum, or still the last one's. One k-point can split bonds that should be equal, by as much as 6% for a soft centre in a narrow gap, and so a splitting of that size doesn't show a real distortion. A guest's move off its site may be false too. Orbitals are Kohn–Sham ones at the supercell's one k-point, which misses the band edges, and count from that functional's own valence-band top with no correction for the cell's charge, so they aren't transition levels. The nearest atoms needn't all be bonded.", "host_band_edges_on_r²SCAN's_structure_with_the_mean_potentials_aligned": {"r²SCAN": {"valence_band_top_eV": 0.0, "conduction_band_bottom_eV": 2.99}, "HSE06": {"valence_band_top_eV": -0.67, "conduction_band_bottom_eV": 3.04}}, "host_static_permittivity_in_r²SCAN_principal_values": [9.7, 9.8, 11.6], "r²SCAN": {"moments_and_shares": "within VASP's atomic spheres", "nearest_atoms_of_the_replaced_atom_Å": {"N": [2.13, 2.13, 2.2, 2.21]}, "by_charge": {"+2": {"is_settled": false, "nearest_atoms_Å": {"N": [1.89, 1.9, 2.1, 2.11]}, "guest_off_its_site_Å": 0.54, "largest_move_of_a_host_atom_Å": 0.91, "the_cell's_moment_μB": 1, "moment_on_the_guest_μB": 0.04, "highest_filled_orbital": {"eV": -0.07, "percent_on_the_guest": 0}, "lowest_empty_orbital": {"eV": 0.78, "percent_on_the_guest": 10}}, "+1": {"nearest_atoms_Å": {"N": [1.92, 1.93, 2.03, 2.04]}, "guest_off_its_site_Å": 0.49, "largest_move_of_a_host_atom_Å": 0.82, "the_cell's_moment_μB": 0, "highest_filled_orbital": {"eV": 0.09, "percent_on_the_guest": 10}, "lowest_empty_orbital": {"eV": 3.33, "percent_on_the_guest": 1}}, "0": {"no_atom_moved_in_this_functional": true, "nearest_atoms_Å": {"N": [1.99, 1.99, 2.02, 2.02]}, "guest_off_its_site_Å": 0.14, "largest_move_of_a_host_atom_Å": 0.27, "the_cell's_moment_μB": 1, "moment_on_the_guest_μB": 0.03, "highest_filled_orbital": {"eV": -0.01, "percent_on_the_guest": 4}, "lowest_empty_orbital": {"eV": 0.67, "percent_on_the_guest": 7}}, "-1": {"no_atom_moved_in_this_functional": true, "nearest_atoms_Å": {"N": [1.99, 2.0, 2.06, 2.07]}, "guest_off_its_site_Å": 0.07, "largest_move_of_a_host_atom_Å": 0.16, "the_cell's_moment_μB": 0, "highest_filled_orbital": {"eV": 0.42, "percent_on_the_guest": 10}, "lowest_empty_orbital": {"eV": 3.84, "percent_on_the_guest": 0}}}}, "HSE06": {"moments_and_shares": "Hirshfeld's and Voronoi's, in our DFT code", "nearest_atoms_of_the_replaced_atom_Å": {"N": [2.12, 2.12, 2.19, 2.21]}, "by_charge": {"+2": {"is_settled": false, "nearest_atoms_Å": {"N": [1.89, 1.9, 2.11, 2.12]}, "guest_off_its_site_Å": 0.55, "largest_move_of_a_host_atom_Å": 0.92, "the_cell's_moment_μB": 1, "moment_on_the_guest_μB": 0.07, "highest_filled_orbital": {"eV": -0.06, "percent_on_the_guest": 0}, "lowest_empty_orbital": {"eV": 1.81, "percent_on_the_guest": 10}}, "+1": {"nearest_atoms_Å": {"N": [1.93, 1.93, 2.03, 2.03]}, "guest_off_its_site_Å": 0.49, "largest_move_of_a_host_atom_Å": 0.82, "the_cell's_moment_μB": 0, "highest_filled_orbital": {"eV": 0.09, "percent_on_the_guest": 7}, "lowest_empty_orbital": {"eV": 4.26, "percent_on_the_guest": 1}}, "0": {"nearest_atoms_Å": {"N": [2.0, 2.0, 2.01, 2.01]}, "guest_off_its_site_Å": 0.17, "largest_move_of_a_host_atom_Å": 0.29, "the_cell's_moment_μB": 1, "moment_on_the_guest_μB": 0.04, "highest_filled_orbital": {"eV": 0.0, "percent_on_the_guest": 2}, "lowest_empty_orbital": {"eV": 1.68, "percent_on_the_guest": 4}}, "-1": {"nearest_atoms_Å": {"N": [2.0, 2.0, 2.06, 2.08]}, "guest_off_its_site_Å": 0.06, "largest_move_of_a_host_atom_Å": 0.15, "the_cell's_moment_μB": 0, "highest_filled_orbital": {"eV": 0.36, "percent_on_the_guest": 6}, "lowest_empty_orbital": {"eV": 4.63, "percent_on_the_guest": 1}}}}, "DD-RSH-CAM": {"moments_and_shares": "Hirshfeld's and Voronoi's, in our DFT code", "nearest_atoms_of_the_replaced_atom_Å": {"N": [2.12, 2.12, 2.19, 2.21]}, "by_charge": {"+3": {"is_settled": false, "nearest_atoms_Å": {"N": [1.84, 1.86, 2.03, 2.52]}, "guest_off_its_site_Å": 0.56, "largest_move_of_a_host_atom_Å": 1.85, "the_cell's_moment_μB": 2, "moment_on_the_guest_μB": 0.06, "highest_filled_orbital": {"eV": 0.0, "percent_on_the_guest": 1}, "lowest_empty_orbital": {"eV": 2.88, "percent_on_the_guest": 8}}, "+2": {"is_settled": false, "nearest_atoms_Å": {"N": [1.89, 1.9, 2.11, 2.12]}, "guest_off_its_site_Å": 0.56, "largest_move_of_a_host_atom_Å": 0.94, "the_cell's_moment_μB": 1, "moment_on_the_guest_μB": 0.06, "highest_filled_orbital": {"eV": -0.07, "percent_on_the_guest": 0}, "lowest_empty_orbital": {"eV": 2.77, "percent_on_the_guest": 11}}, "+1": {"nearest_atoms_Å": {"N": [1.94, 1.95, 2.03, 2.03]}, "guest_off_its_site_Å": 0.48, "largest_move_of_a_host_atom_Å": 0.82, "the_cell's_moment_μB": 0, "highest_filled_orbital": {"eV": 0.08, "percent_on_the_guest": 6}, "lowest_empty_orbital": {"eV": 4.95, "percent_on_the_guest": 1}}, "0": {"nearest_atoms_Å": {"N": [2.01, 2.01, 2.02, 2.02]}, "guest_off_its_site_Å": 0.18, "largest_move_of_a_host_atom_Å": 0.28, "the_cell's_moment_μB": 1, "moment_on_the_guest_μB": 0.02, "highest_filled_orbital": {"eV": 0.08, "percent_on_the_guest": 2}, "lowest_empty_orbital": {"eV": 2.58, "percent_on_the_guest": 3}}, "-1": {"nearest_atoms_Å": {"N": [2.01, 2.01, 2.08, 2.09]}, "guest_off_its_site_Å": 0.05, "largest_move_of_a_host_atom_Å": 0.13, "the_cell's_moment_μB": 0, "highest_filled_orbital": {"eV": 0.32, "percent_on_the_guest": 4}, "lowest_empty_orbital": {"eV": 5.24, "percent_on_the_guest": 1}}}}}, "structure": {"host": {"relaxed_in": "r²SCAN", "relaxed_by": "our DFT code", "cell": {"a": 11.845, "b": 3.271, "c": 5.736, "beta": 118.34}, "sites": [["Y", "2a", 0, 0, 0], ["Al", "2a", 0.2359, 0, 0.8852], ["Al", "2a", 0.4979, 0, 0.4855], ["Al", "2a", 0.7508, 0, 0.414], ["N", "2a", 0.053, 0, 0.6809], ["N", "2a", 0.3036, 0, 0.2896], ["N", "2a", 0.5731, 0, 0.2669], ["N", "2a", 0.7878, 0, 0.784]], "starting_structure": "an ordered model of a disordered alloy, made by putting other elements into a structure from the Materials Project or the Crystallography Open Database and relaxing it with the learned potential PET-OMat"}, "defect_in_r²SCAN": {"supercell_vectors_Å": [[0.0, -9.812, 0.0], [9.133, 0.0, 5.029], [-8.634, -4.906, 5.067]], "the_16_nearest_atoms_from_the_guest_by_charge_Å": {"+2, not settled": [["N", 1.58, -0.01, -1.04], ["N", -1.8, 0.0, -0.61], ["N", 0.25, 0.72, 1.96], ["N", 0.25, -0.73, 1.96], ["Al", -1.24, 0.0, -2.51], ["Al", 1.44, 1.63, -2.08], ["Al", 1.44, -1.63, -2.08], ["Y", 0.13, -3.0, 0.69], ["Y", 0.13, 3.0, 0.69], ["Al", -2.69, 1.62, -0.03], ["Al", -2.7, -1.62, -0.03], ["Al", 3.23, 0.0, -0.04], ["N", -0.28, 1.63, -3.13], ["N", -0.29, -1.64, -3.13], ["Al", -1.36, 1.47, 3.01], ["Al", -1.36, -1.48, 3.01]], "+1": [["N", 1.57, -0.01, -1.1], ["N", -1.81, 0.0, -0.67], ["N", 0.23, 0.81, 1.85], ["N", 0.23, -0.82, 1.85], ["Al", -1.26, 0.0, -2.54], ["Al", 1.44, 1.62, -2.12], ["Al", 1.44, -1.63, -2.12], ["Y", 0.13, 2.99, 0.62], ["Y", 0.13, -2.99, 0.62], ["Al", -2.69, 1.61, -0.09], ["Al", -2.69, -1.62, -0.09], ["Al", 3.21, 0.0, -0.08], ["Al", -1.31, 1.46, 2.93], ["Al", -1.31, -1.47, 2.94], ["N", -0.3, 1.63, -3.17], ["N", -0.3, -1.64, -3.17]], "0": [["N", 0.2, 1.37, 1.43], ["N", 0.2, -1.38, 1.43], ["N", -1.79, 0.0, -0.94], ["N", 1.47, -0.01, -1.39], ["Al", -1.27, 0.0, -2.81], ["Y", 0.09, 3.13, 0.15], ["Y", 0.09, -3.14, 0.15], ["Al", 3.12, 0.0, -0.41], ["Al", -2.71, 1.61, -0.43], ["Al", -2.7, -1.61, -0.43], ["Al", 1.41, 1.6, -2.44], ["Al", 1.41, -1.61, -2.44], ["Al", -1.29, 1.56, 2.55], ["Al", -1.29, -1.56, 2.55], ["Al", 1.92, -1.55, 2.2], ["Al", 1.92, 1.55, 2.2]], "-1": [["N", 0.2, -1.49, 1.31], ["N", 0.2, 1.49, 1.31], ["N", -1.79, 0.0, -1.01], ["N", 1.45, 0.0, -1.48], ["Al", 3.09, 0.0, -0.5], ["Al", -1.27, 0.0, -2.87], ["Al", -1.25, 1.59, 2.44], ["Al", -1.25, -1.59, 2.44], ["Y", 0.07, 3.19, 0.03], ["Al", -2.71, -1.61, -0.52], ["Y", 0.07, -3.19, 0.03], ["Al", -2.71, 1.61, -0.52], ["Al", 1.87, -1.58, 2.09], ["Al", 1.87, 1.58, 2.09], ["Al", 1.41, 1.6, -2.52], ["Al", 1.41, -1.61, -2.51]]}}}, "notes": {"on all the methods": ["Charges from +3 to −1 were calculated, in a supercell of 72 atoms whose images lie 9.8 Å apart. There, at one mean-value k-point, away from Γ, VASP relaxed 69 defect structures with PBEsol, and then, with r²SCAN, the best at each charge that the defect held. A relaxation stops, often at its first step in the second functional, once it is predicted to gain under 4 meV more in the first or 8 meV in the second (16 after its first step), and that gain is counted. One that runs out of steps may have up to 50 meV left. The size correction (after Kumagai and Oba) uses a static permittivity of 9.7 to 11.6 by axis. Of the structures in PBEsol, 32 began from random distortions, at charges of +2, +1, 0 and −1, and eleven of these came to no usable end. Where PBEsol left other forms near the best there, the lowest few were relaxed in r²SCAN too. Last, five in PBEsol began from the best structure of a nearby charge. That stage found no clearly lower state that is counted.", "This Zn has no valence electron left to give once the defect's charge is −1, so at +1 the further holes are on the host's atoms.", "Only the nearest neighbours are listed, so longer bonds may be left out.", "Every value leaves out spin–orbit coupling, which in r²SCAN hardly changes the host's gap.", "The host was relaxed with its symmetry kept. On a coarser k-mesh that both codes took, VASP's gap with the supercell's PAW files differs from our DFT code's in HSE06 by −0.021 eV (−0.6%), and in DD-RSH-CAM by −0.032 eV (−0.8%).", "DD-RSH-CAM's share of exact exchange comes from the electronic permittivity in r²SCAN, and wasn't made self-consistent.", "The search can still miss a lower structure. In 91 settled defects of a random sample, twelve further random starting structures at each charge that they held lowered the least energy at some Fermi level by over 0.1 eV in 11, in r²SCAN's first supercell. The median of those falls was 0.4 eV (17% of the gap), and the largest 1.9 eV. Counting unstable charges too, 27 of 424 states fell by over 0.1 eV. This record's values include no such further random structures.", "To scale any error here, 0.1 eV is 2.7% of this crystal's gap in HSE06. The tests and other runs of ours that the methods' notes cite mostly used earlier builds of the programs."], "on r²SCAN": ["Its formation energy is below zero at every Fermi level, so either the crystal takes up this defect in bulk, or a competing phase that would limit it isn't listed.", "Aligned by the mean electrostatic potential, HSE06's valence-band top lies 0.67 eV below r²SCAN's, and its conduction-band bottom 0.05 eV above r²SCAN's, whose gap is 2.99 eV with the supercell's settings. Unless it is said below, a deep level stays put while those edges move, so its depth changes by that edge's shift.", "With r²SCAN, VASP also relaxed the states that are stable or nearly so in a larger supercell, of 144 atoms whose images lie 12.4 Å apart, and corrected them likewise. That changed their energies by −0.28 eV at +2, −0.31 eV at +1, −0.13 eV at 0, −0.12 eV at 0 with the hole trapped and −0.09 eV at −1. The results include those changes, while the structures and the relaxation that follows a capture are the first cell's. Any other charge takes the change of the nearest one that was repeated without a trapped carrier. Not all of that is settled. A still larger cell might move (+1/0) by up to as much again, either way.", "At a charge of −1, it has 4 N at 1.99 to 2.07 Å, where Y had 4 N at 2.12 to 2.21 Å. At a charge of 0, with one unpaired electron and 66% of the atoms' spin on two N, it has 4 N at 1.99 to 2.02 Å, where Y had 4 N at 2.12 to 2.21 Å. At a charge of +1, it has 4 N at 1.92 to 2.04 Å, where Y had 4 N at 2.12 to 2.21 Å, and lies 0.5 Å off the site, and 2 N atoms have moved 0.8 Å towards the defect's site, and two N have formed a bond of 1.64 Å. At a charge of +2, with one unpaired electron and 65% of the atoms' spin on two N, it has 4 N at 1.89 to 2.11 Å, where Y had 4 N at 2.12 to 2.21 Å, and lies 0.5 Å off the site, and 2 N atoms have moved 0.9 Å off their sites, and two N have formed a bond of 1.45 Å.", "These energies put the crystal 276 meV per atom above its competing phases of other formulas, so it is taken as level with them, which narrows the chemical potentials' range or fixes them.", "Of that relaxation, 0.19 eV is the correction for the cell's size, mostly for the ions' polarisation beyond it. The motion and its forces are only those within the cell. By the forces that set off that motion, the phonons' mean energy is 68 meV, and so the Huang–Rhys factor is 8.4. That makes the band 0.46 eV wide at half its height in the cold, and 0.50 eV at 300 K. The two states' parabolas cross 1.4 eV up, which is the classical barrier to capture without light. Any error in HSE06's gap passes into these energies. Stiff modes rule the phonons' mean energy, so the Huang–Rhys factor is a lower bound. In our tests of an earlier version of this method in GaN, emission peaks were 0.15 to 0.9 eV too low, or 4 to 26% of its gap.", "At a charge of +2 the last hole lies on the host, is repelled by the defect, and is bound by less than the valence-band top moves from r²SCAN to HSE06, so that charge isn't counted. Whether a charge more positive than +1 is stable isn't known, since that turns on an energy that this method can't give.", "These numbers aren't settled, and are only for information. Counted from the valence-band top, the runs put the level (+2/+1) at 0.48 eV.", "N₂ is taken as no richer than at 1000 K and 1 bar, and all else is at 0 K. With the Fermi level less than 0.90 eV above the valence-band top, or less than 2.46 eV below the conduction-band bottom, its energy is below zero, so it would form until it had pushed the Fermi level back. No growth is in equilibrium with so unstable a crystal. ", "HSE06 often makes so wide a gap too narrow, by a few tenths of an eV or, in the widest, by over 2 eV, so levels may lie further from one edge or both than is given, and one just inside the true gap may be missed. The edges' error also passes into the formation energies of charged states, and of those with a shallow or localised carrier.", "The chemical potentials rest on energies at 0 K in r²SCAN, by our DFT code, of the elements, the host and any competing phases, each relaxed within its symmetry and searched for lower magnetic states in small cells. Those phases were picked from lists of known and predicted crystals by earlier calculations and learned potentials' estimates, so one may have been missed. Unmeasured cells that seem to be only the host with a little of the guest weren't counted."], "on HSE06": ["Our DFT code then relaxed the perfect cell and six of the defect's structures in HSE06, on the same lattice. The perfect cell's atoms moved by up to 0.01 Å, which gained 0.02 eV, and the defect's structures were given the same moves beforehand. The valence-band top and the gap of 3.73 eV are HSE06's by our DFT code for the crystal's own cell, whose atoms were relaxed likewise, but on a k-mesh and with its symmetry kept. That widened the gap by 0.02 eV.", "A charge of +2 isn't counted, since in r²SCAN the last carrier at +2 lies on the host, and is repelled by the defect.", "At each structure's end our DFT code searched for a lower electronic state, with the net spin free. The atoms were held in that search, so it can miss a state that is lower only once they have moved. For the states that count it found none more than 0.03 eV lower.", "With r²SCAN, VASP also relaxed the states that are stable or nearly so in a larger supercell, of 144 atoms whose images lie 12.4 Å apart, and corrected them likewise. That changed their energies by −0.28 eV at +2, −0.31 eV at +1, −0.13 eV at 0 and −0.09 eV at −1. HSE06 wasn't run in that cell, and its energies at those charges are given the same changes. A still larger cell might move a level by up to as much again, either way. Any other charge takes the change of the nearest one that was repeated without a trapped carrier. Where its own hole is spread and not trapped, that state takes the change of the one without it.", "As the Fermi level rises through the gap, the defect's charge seems to go from +2 to +1, then 0, then −1. (+2/+1) isn't settled, and came out 0.41 eV above the valence-band top and 3.32 eV below the conduction-band bottom. (+1/0) lies 0.91 eV above the valence-band top and 2.82 eV below the conduction-band bottom. (0/−1) lies 1.15 eV above the valence-band top and 2.58 eV below the conduction-band bottom.", "Not all of that study's levels are settled.", "At a charge of −1, it has 4 N at 2.00 to 2.08 Å, where Y had 4 N at 2.12 to 2.21 Å. At a charge of 0, with one unpaired electron and 73% of the atoms' spin on two N, it has 4 N at 2.01 Å, where Y had 4 N at 2.12 to 2.21 Å. At a charge of +1, it has 4 N at 1.93 to 2.03 Å, where Y had 4 N at 2.12 to 2.21 Å, and lies 0.5 Å off the site, and 2 N atoms have moved 0.8 Å towards the defect's site, and two N have formed a bond of 1.63 Å. At a charge of +2, with one unpaired electron and 67% of the atoms' spin on two N, it has 4 N at 1.89 to 2.12 Å, where Y had 4 N at 2.12 to 2.21 Å, and lies 0.6 Å off the site, and 2 N atoms have moved 0.9 Å off their sites, and two N have formed a bond of 1.43 Å.", "The defect's own relaxation in HSE06 gained 0.06 eV at +3, 0.04 eV at +2, 0.01 eV at +1, 0.02 eV at 0 and 0.01 eV at −1.", "At a charge of 0 the defect can capture an electron from the conduction-band bottom, which frees 2.58 eV. The atoms then move, by 2.0 amu^½ Å in mass-weighted distance, and give 0.77 eV to phonons, so the emission peaks at 1.82 eV. Of that relaxation, 0.21 eV is the correction for the cell's size, mostly for the ions' polarisation beyond it. The motion and its forces are only those within the cell. By the forces that set off that motion, the phonons' mean energy is 68 meV, and so the Huang–Rhys factor is 11. That makes the band 0.54 eV wide at half its height in the cold, and 0.58 eV at 300 K. The two states' parabolas cross 1.1 eV up, which is the classical barrier to capture without light. Any error in HSE06's gap passes into these energies. Stiff modes rule the phonons' mean energy, so the Huang–Rhys factor is a lower bound. This hybrid's light, as it's calculated here, wasn't checked against measurement.", "The charge 0 is stable by only 0.12 eV, which is within this method's error, so it may not be stable at all. HSE06 often makes so wide a gap too narrow, by a few tenths of an eV or, in the widest, by over 2 eV, so levels may lie further from one edge or both than is given, and one just inside the true gap may be missed.", "The search can miss holes that are trapped on separate anions, and the hybrid was given a further start for them only where its notes say so, on one choice of atoms. So a state with several holes may lie lower than any here, by some tenths of an eV or more, which would move or add levels on the valence band's side."], "on DD-RSH-CAM": ["Our DFT code then relaxed the perfect cell and six of the defect's structures in DD-RSH-CAM, on the same lattice. The perfect cell's atoms moved by up to 0.01 Å, which gained 0.03 eV, and the defect's structures were given the same moves beforehand. The valence-band top and the gap of 4.26 eV are DD-RSH-CAM's by our DFT code for the crystal's own cell, whose atoms were relaxed likewise, but on a k-mesh and with its symmetry kept. That widened the gap by 0.04 eV. DD-RSH-CAM's share of exact exchange falls from 100% at short range to 20% at long range, which is the inverse of the crystal's electronic permittivity, and is half way between at 0.3 Å.", "A charge of +3 or +2 isn't counted, since in r²SCAN the last carrier at +2 lies on the host, and is repelled by the defect.", "At each structure's end our DFT code searched for a lower electronic state, with the net spin free. The atoms were held in that search, so it can miss a state that is lower only once they have moved. For the states that count it found none more than 0.03 eV lower.", "With r²SCAN, VASP also relaxed the states that are stable or nearly so in a larger supercell, of 144 atoms whose images lie 12.4 Å apart, and corrected them likewise. That changed their energies by −0.28 eV at +2, −0.31 eV at +1, −0.13 eV at 0 and −0.09 eV at −1. DD-RSH-CAM wasn't run in that cell, and its energies at those charges are given the same changes. A still larger cell might move a level by up to as much again, either way. Any other charge takes the change of the nearest one that was repeated without a trapped carrier. Where its own hole is spread and not trapped, that state takes the change of the one without it.", "As the Fermi level rises through the gap, the defect's charge seems to go from +3 to +2, then +1, then 0, then −1. (+3/+2) isn't settled, and came out 0.15 eV above the valence-band top and 4.11 eV below the conduction-band bottom. (+2/+1) isn't settled, and came out 0.90 eV above the valence-band top and 3.35 eV below the conduction-band bottom. (+1/0) lies 1.20 eV above the valence-band top and 3.06 eV below the conduction-band bottom. (0/−1) lies 1.58 eV above the valence-band top and 2.67 eV below the conduction-band bottom.", "Not all of that study's levels are settled.", "At a charge of −1, it has 4 N at 2.01 to 2.09 Å, where Y had 4 N at 2.12 to 2.21 Å. At a charge of 0, with one unpaired electron and 78% of the atoms' spin on two N, it has 4 N at 2.02 Å, where Y had 4 N at 2.12 to 2.21 Å. At a charge of +1, it has 4 N at 1.94 to 2.03 Å, where Y had 4 N at 2.12 to 2.21 Å, and lies 0.5 Å off the site, and 2 N atoms have moved 0.8 Å towards the defect's site, and two N have formed a bond of 1.64 Å. At a charge of +2, with one unpaired electron and 71% of the atoms' spin on two N, it has 4 N at 1.89 to 2.12 Å, where Y had 4 N at 2.12 to 2.21 Å, and lies 0.6 Å off the site, and 2 N atoms have moved 0.9 Å off their sites, and two N have formed a bond of 1.41 Å. At a charge of +3, with two unpaired electrons and 73% of the atoms' spin on two N, it has 3 N at 1.84 to 2.03 Å, where Y had 4 N at 2.12 to 2.21 Å (of which 1 N is now 2.52 Å away), and lies 0.6 Å off the site, and one N atom has moved 1.8 Å off its site, and two N have formed a bond of 1.28 Å.", "The defect's own relaxation in DD-RSH-CAM gained 0.12 eV at +3, 0.07 eV at +2, 0.03 eV at +1, 0.03 eV at 0 and 0.02 eV at −1.", "At a charge of 0 the defect can capture an electron from the conduction-band bottom, which frees 2.67 eV. The atoms then move, by 2.2 amu^½ Å in mass-weighted distance, and give 0.80 eV to phonons, so the emission peaks at 1.87 eV. Of that relaxation, 0.21 eV is the correction for the cell's size, mostly for the ions' polarisation beyond it. The motion and its forces are only those within the cell. By the forces that set off that motion, the phonons' mean energy is 67 meV, and so the Huang–Rhys factor is 12. That makes the band 0.54 eV wide at half its height in the cold, and 0.59 eV at 300 K. The two states' parabolas cross 1.1 eV up, which is the classical barrier to capture without light. Any error in DD-RSH-CAM's gap passes into these energies. Stiff modes rule the phonons' mean energy, so the Huang–Rhys factor is a lower bound. This hybrid's light, as it's calculated here, wasn't checked against measurement.", "That near the valence-band top, and at so high a charge, (+3/+2) may not lie in the gap at all, given the error of the correction for the cell's size.", "The search can miss holes that are trapped on separate anions, and the hybrid was given a further start for them only where its notes say so, on one choice of atoms. So a state with several holes may lie lower than any here, by some tenths of an eV or more, which would move or add levels on the valence band's side."]}, "run_times": ["HSE06 single point, with a search for lower states, in our DFT code, 2 runs (72 atoms): 175 to 208 s each on 8 vCPUs (AMD EPYC, Intel Xeon).", "HSE06 relaxation, with a search for lower states, in our DFT code, 7 runs (72 atoms): 117 to 856 s each on 8 vCPUs (AMD EPYC, Intel Xeon).", "HSE06 band edges of the host in our DFT code (8 atoms): 15 s on 16 vCPUs (AMD EPYC).", "HSE06 relaxation of the host's own cell in our DFT code (8 atoms): 34 s on 8 vCPUs (AMD EPYC).", "HSE06 band edges of the host in our DFT code (8 atoms): 35 s on 8 vCPUs (Intel Xeon).", "DD-RSH-CAM single point, with a search for lower states, in our DFT code, 2 runs (72 atoms): 156 to 261 s each on 8 vCPUs (AMD EPYC).", "DD-RSH-CAM relaxation, with a search for lower states, in our DFT code, 7 runs (72 atoms): 179 to 2,052 s each on 8 vCPUs (AMD EPYC, Intel Xeon).", "DD-RSH-CAM band edges of the host in our DFT code (8 atoms): 25 s on 16 vCPUs (AMD EPYC).", "DD-RSH-CAM relaxation of the host's own cell in our DFT code (8 atoms): 42 s on 8 vCPUs (AMD EPYC).", "DD-RSH-CAM band edges of the host in our DFT code (8 atoms): 39 s on 8 vCPUs (AMD EPYC).", "HSE06 single point of a reference in our DFT code, 2 runs (2 atoms): 49 to 66 s each on 8 vCPUs (AMD EPYC, Intel Xeon).", "r²SCAN single point, with a search for lower states, in our DFT code, 5 runs (72 atoms): 29 to 77 s each on 8 vCPUs (AMD EPYC, Intel Xeon).", "r²SCAN single point of a reference in our DFT code, 2 runs (2 atoms): 8 to 10 s each on 8 vCPUs (AMD EPYC, Intel Xeon).", "G₀W₀ of the host in our DFT code (8 atoms): 34 s on 16 vCPUs (Intel Xeon).", "G₀W₀ of a doped supercell in our DFT code, 2 runs (72 atoms): 31 to 223 s each on 16 vCPUs (Intel Xeon)."]}